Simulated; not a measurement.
{"formula": "V3O4F2", "space_group": "Pc", "property": "magnetocrystalline anisotropy and orbital moments", "method": {"name": "r²SCAN with spin–orbit coupling, by second variation with a local stand-in for r²SCAN's exchange–correlation kernel in the spins' response", "program": "dft", "known_error": "On insulators with first-row d³ or high-spin d⁵ ions in our tests, it missed the measured anisotropy by up to 0.35 meV per magnetic atom."}, "notes": ["The finest k-mesh has 1,536 points, with 111 empty bands and a smearing of 0.1 eV.", "An element's sites are numbered as they come in the structure.", "The remaining notes are on the crystal's structure and ground state.", "In our tests on oxides, the gap in r²SCAN with a U missed measured ones by 0.5 eV on average, and was about as often too wide as too narrow.", "r²SCAN+U can choose the wrong magnetic order, or give one to a crystal that really has none.", "With a U, an order of the d orbitals can distort a crystal far more than it really does."], "caution": "Some of these results are doubtful; see the notes after them.", "structure": {"cell": {"a": 4.548, "b": 4.579, "c": 10.166, "beta": 115.96}, "sites": [["V", "2a", 0, 0.2042, 0], ["V", "2a", 0.3128, 0.2236, 0.3154], ["V", "2a", 0.6209, 0.2489, 0.6596], ["O", "2a", 0.2681, 0.058, 0.4874], ["O", "2a", 0.3288, 0.4351, 0.1533], ["O", "2a", 0.6121, 0.0703, 0.827], ["O", "2a", 0.9359, 0.0373, 0.1522], ["F", "2a", 0.0081, 0.4563, 0.8292], ["F", "2a", 0.6752, 0.4528, 0.488]], "relaxed_in": "r²SCAN+U (U = 1 eV on V)", "starting_structure": "a calculated one from the Materials Project"}, "values": {"anisotropy_constant_MJ_per_m3": null}, "ground_state": {"method": "r²SCAN+U", "program": "dft", "energy_above_hull_meV_per_atom": 2, "magnetic_order": "ferromagnetic"}, "notes_on_the_results": {"notes": ["None of the figures below is given as a value, since r²SCAN loses the gap that the crystal has in its ground state.", "Spin–orbit coupling is added to the collinear state by second variation. In r²SCAN the spin moments within atomic spheres are V3 1.47, V1 1.04, V2 1.41, O2 −0.08, O4 −0.08, O1 −0.09, O3 −0.08 μB. This calculation leaves out the U, so its moments and gap differ from the ground state's. The net spin moment gives μ₀M = 0.61 T.", "The easiest direction comes out as [0.40 0 1]. Spins along b cost 0.0267 meV per magnetic atom more, and along [1 0 0.12], the hardest, 0.0338. The barrier between the first two is K = 0.135 MJ/m³, to within about 0.006 from the k-points and their smearing.", "Orbital moments within atomic spheres, in second variation, with the spins along [0.40 0 1] and then along b, and positive where parallel to the atom's spin: V3 −0.030 and −0.026; V1 −0.023 and −0.024; V2 −0.033 and −0.032 μB.", "The remaining notes are on the crystal's structure and ground state.", "The crystal's relaxation began in space group Pmn2_1 with 18 atoms in the primitive cell, and didn't keep that symmetry."]}, "run_times": {"this_property": ["r²SCAN single point with force-theorem magnetic anisotropy, 3 runs (18 atoms, spin-polarised): from 35 s (72 k-points) to 9.8 min (192 k-points, 1,536-point k-mesh for the non-self-consistent bands) on 16 vCPUs, summing to 12 min.", "pymatgen, Ewald sums of magnetic dipoles: 1 s on 4 vCPUs (AMD EPYC).", "Together these used 3.3 vCPU-hours."]}}